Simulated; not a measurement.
{"formula": "K2CuSb", "space_group": "Cmcm", "property": "electric field gradients and quadrupole couplings", "method": {"name": "r²SCAN+rVV10", "program": "dft", "known_error": "In our tests on 74 crystals, 83 quadrupole couplings of various elements lay typically 10% from the measured ones, and within 25% four times in five, though small ones can be far off."}, "notes": ["The gradients are for atoms at rest. Vzz is the tensor's principal value of largest size. A coupling is the size of eQVzz/h, for the isotope's tabulated quadrupole moment Q (Stone, IAEA, INDC(NDS)-0833, 2021).", "Spin–orbit coupling is left out, which can move the gradients at and beside Sb. In our tests it moved some heavy elements' by next to nothing, and Bi's in Bi₂Se₃ by over half.", "The remaining notes are on the crystal's structure and ground state.", "The gap in r²SCAN+rVV10 is typically 20 to 30% too narrow, by our tests."], "caution": "Some of these results are doubtful; see the notes after them.", "values": {"sites": {"K": {"Vzz_1e21_V_per_m2": -0.82, "asymmetry": 0.4, "isotope": "39K", "quadrupole_coupling_size_MHz": 1.19, "highest_NQR_line_MHz": 0.612}, "Cu": {"Vzz_1e21_V_per_m2": -8.09, "asymmetry": 0.03, "Vzz_axis": "towards a neighbouring Sb", "isotope": "63Cu", "quadrupole_coupling_size_MHz": 43.0, "highest_NQR_line_MHz": 21.5}, "Sb": {"Vzz_1e21_V_per_m2": -1.71, "asymmetry": 0.93, "isotope": "121Sb", "quadrupole_coupling_size_MHz": 22.4, "highest_NQR_line_MHz": 6.0}}}, "structure": {"cell": {"a": 10.451, "b": 7.86, "c": 6.164}, "sites": [["K", "8g", 0.168, 0.3445, 0.25], ["Cu", "4a", 0, 0, 0], ["Sb", "4c", 0, 0.7506, 0.25]], "relaxed_in": "r²SCAN+rVV10", "starting_structure": "a calculated one from the Materials Project"}, "ground_state": {"method": "r²SCAN+rVV10", "program": "dft", "energy_above_hull_meV_per_atom": 30, "magnetic_order": "none"}, "notes_on_the_results": {"notes": ["Among the atoms of Cu, Vzz lies along 2 different directions.", "By Löwdin's projections, Cu's d orbitals hold 9.85 electrons, and dxy + dx²−y² − (dxz + dyz)/2 − dz² is +0.10, with z along the axis of Vzz. These counts move charge from anions to cations, so they compare only between sites with like neighbours, and to about 0.03 electron. A positive imbalance makes Vzz more positive, but uneven p orbitals, which aren't counted, often outweigh it.", "Where the asymmetry is near 1, Vzz's sign and axis say little."]}, "run_times": {"this_property": ["r²SCAN+rVV10 single point with electric field gradients (8 atoms, 144 k-points): 17 s on 4 vCPUs (AMD EPYC).", "r²SCAN+rVV10 single point (8 atoms, 144 k-points): 19 s on 4 vCPUs (AMD EPYC).", "Together these used 2.4 vCPU-minutes."]}}